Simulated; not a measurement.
{"film": "Ru", "face": "Ru(10-11)", "precursor": "RuO4", "co_reactants": ["Si2H6"], "about": "A calculated cycle of thermal atomic layer deposition (ALD), in growth on one face of the film itself, so it says nothing of nucleation on another material. Its values are calculated, and use a measurement only where they say so. The precursor and the process may never have been tried, and volatility wasn't calculated. * marks an adsorbed species, (g) a gas and (s) a solid. Formulas show which atoms are joined, and no multiple bonds.", "caveat": "In rev-vdW-DF2's tests of this slab with Cl, CO and an adatom, a finer k-mesh than the energies' moved an energy of adsorption by up to 0.02 eV (1.0%), a wider cell (where the site was the same) by 0.008 eV (0.4%), and more held layers by 0.09 eV (4.8%), where the percentages are of those energies' mean size.", "series": ["Thermal ALD on Ru(10-11) with Si2H6, in which the metal's precursor changes", "Thermal ALD on Ru(10-11) from RuO4, in which the co-reactant changes", "Thermal ALD from RuO4 and Si2H6, in which the film or its face changes"], "conditions": "RuO4 at 10 Pa for 2 s, then Si2H6 at 100 Pa for 10 s, each followed by 5 s in vacuum.", "method": {"slab": "The slab was cut from the crystal at rev-vdW-DF2's lattice (a = 2.711, c = 4.276 Å), and is 6.5 Å thick, with its lowest 50% of atoms held. In rev-vdW-DF2 its surface energy is 10% above that of the lowest face that was tried, (0001).", "dft": "Plane-wave PAW DFT in our DFT code. Each adsorbed fragment and each step was calculated alone on a slab about 11 to 14 Å wide. Learned potentials proposed poses and paths, and rev-vdW-DF2 gave the structures and the adsorbates' harmonic vibrations. r²SCAN+rVV10, optB88-vdW and RPBE are single points on those. optB88-vdW is close kin to rev-vdW-DF2, so their agreement shows little. RPBE has no dispersion, and can leave a molecule unbound on those structures, which acts as a false barrier to its landing, so its kinetics means little for bulky precursors.", "network": "The steps were listed by rule: the loss of each ligand, the scissions of small fragments, chosen transfers of H and of ligands, and the ways to volatile products. A step outside that list may be faster. A metal complex or silane that any of our cycles doses is taken only in the pose in which it lands, even where a step makes it on the face. Some have a form that is lower by 0.2 to about 2 eV, so such a step can be far too slow.", "rates": "Harmonic transition-state theory, on the adsorbates' own modes less a saddle's lowest, with those under 50 cm⁻¹ raised to that, and ideal gases with their full entropy. There's no tunnelling, and equivalent paths count once. Diffusion and a molecule's landing in its adsorbed state are assumed to have no barrier. An atom joins or leaves a solid, with no barrier, as a bare adatom. On a flat face a lone one usually lies well above the solid, so the last ligand may leave more easily at a real step or island. A metal atom can also do so with one of the face's O, as at a kink, and in a further run with one halogen. Either can give etching, which may or may not be real. Where DFT's layers of a compound film's own elements, or of Al or Zn, gather into islands, atoms also pass straight between those and the solids, which can speed etching as well as growth, though a step's values are a lone adatom's. Other atoms first have to leave theirs.", "simulation": "Our own mean-field rate equations, with 15 sites a nm² and nothing fitted to measurements, ran from the clean face for up to 100 cycles. Residues can go on building up for thousands, so even a growth that isn't marked as still changing may later fall, or stop. By-products never return, one with a metal, Si or B but no C or H leaves no faster than its vapour pressure in that functional allows (where it isn't also a reactant, and the calculated solids and 100 Pa of O2 can make it up; RPBE's is often many powers of ten above the others', and can give false etching), and the face keeps its structure. In a cycle, residues stay on top and block the face, and a solid that their chemical potentials favour is only noted. The precursor was also run by itself, on the steps that all its cycles on this face share, and once more with its metal's carbides, nitrides, oxides and phosphides free to grow and one atomic layer of the film within reach. Any carbon of its own can also become graphite, with no barrier, in a third such run, and in no other. In those three its own O, and its N except on a nitride, are crowded as its other fragments are. No other solid has a surface of its own, so the model can miss the growth of an oxide that ends a real window. The cycles ended sooner only where they repeated exactly, or were very slow to integrate. Any others are marked as still changing if their deposit varied by over 5% plus 0.005 atoms a nm² in the last 30, unless they swing. A swing's mean can depend on the time steps. Si or B that nothing takes up stays adsorbed, so its dose limits itself by assumption. Bare foreign adatoms that are under 1e-20 a site name no solid, unless the face also holds islands of them, or bare carbon chains.", "crowding": "A fragment's binding weakens as in DFT's layers of it, or of one with the same two or more atoms other than H, and steeply beyond the densest, which a small cell can make too sharp for a large ligand. Any other, and NH3, is raised by the layer's spreading pressure times its van der Waals footprint, and if it's volatile by at most its binding. Any attraction in DFT's layers is left out, unless single atoms gather into islands. A gas with a calculated vapour pressure counts as volatile above 1e-4 Pa, a sharp switch that can itself start or stop the growth. Only this cycle's own layers lend their curves, so another cycle on this face may crowd the same fragment differently. A molecule that may lie on top of the layer takes almost no room, so one that evaporates slowly can pile up past a layer. A metal complex's saddle is raised as its reactants are, and any other by the mean of its two sides. There are no hydrogen bonds between unlike species, so NH3 and H2O are hindered too much. In 5678 of our rev-vdW-DF2 calculations of a fragment or a saddle in a layer of another, made after this rule was chosen, the mean rise was 0.52 eV, and 0.80 eV by this rule, whose mean error was 0.50 eV (77% of the rises' mean size). 40% of those layers were of O, CO, Cl or F, and 75% on pure metals. A full layer can jam, since a step's products need their whole size in it, which can give a false lack of growth. Growth can be very sensitive to those sizes: making one residue 7% smaller cut one cycle's a hundredfold, and giving fragments that differ only in H their own sizes, in place of one, moved some onsets by over 200 K, in several functionals alike. The model also assumes that H crowds only H, that bare metal atoms crowd only each other, that a co-reactant's own O, N, halogen, Si, B, Al or Zn species crowd only each other (but for O beside a halide or oxide precursor), and that all the rest crowd each other. In DFT's layers those groups do crowd each other. The assumption stands in for a real layer's defects and for reactions on top of it, so the groups' amounts can add up to more than a real face holds. One further run has a single group."}, "checks_against_measurements": ["This model missed our pass mark against published processes (70% of each outcome right, and temperatures within 50 K, better than guessing their median and 75% in order). So did an earlier version, whose cases guided its changes. It ran at its own doses, on flat faces, and is fitted to no case, but wasn't built blind to any. Growth counted, self-limited or not, at any temperature that the paper tried, unless one foreign solid stayed favoured. The figures are rev-vdW-DF2's. Its new cases are too few for a pass. Of 6 processes that grew the metal, it grew it in 3, but all of those are just old cases with one more dose. In 6 that grew an oxide or a nitride, it grew no metal, but nothing else either. For 7 precursors, its temperatures of decomposition were a mean 219 K from the published ones (42% of the absolute temperature; +162 K with its sign), or 120 K (23%; +40 K) if their carbon can become graphite, against 85 K for guessing their median. Many of the published ones are only upper bounds, and one is disputed. On the old cases, which are no test of the changes, it grew the metal in 19 of the 24 that did (RPBE in 4, and rev-vdW-DF2 in 2 if every adsorbate crowds every other), and wrongly in 3 of the 11 that didn't. It was off by 78 K (16%; +58 K) in 18 lowest reported temperatures of growth, against 47 K for guessing, and by 267 K (50%; +255 K) in 8 of decomposition, or 126 K (24%; +37 K) with graphite, against 86 K. Temperatures outside 50 to 650 °C count as those ends, and without graphite 9 of the 15 precursors didn't decompose below 650 °C. Most of the processes that grew the metal burn the ligands of Ru, Rh or Ir, and none confirms the model's growth from a chloride, or of a silicide or an aluminide.", "The model also missed our pass mark on published processes for Co, Cu, Ni, Pt, W and four nitrides, with no silicide or aluminide among them. They were listed beforehand, but the model was then changed after runs on closely related cycles, and a few weren't calculated. In rev-vdW-DF2 it grew the metal in 13 of 15 that did (7 if every adsorbate crowds every other, and 4 in RPBE), though two of those were only a Cu precursor's own decomposition. The count stayed at 13 until more of nitrogen's steps were added, which made it 14, but that came after these results had been seen, so the gain is no test. It grew the metal in just 2 of 12 more that had been set aside as poorer tests. It grew a conducting nitride in 2 of 10 that did, and only from 450 °C. Of 28 that gave an oxide, another nitride or nothing, it wrongly grew the conductor in 11 (4 with that crowding), and nothing in 14. With O₂ or O₃ as the only co-reactant, all 12 processes of Co, Cu, Ni and W really gave oxides, but it gave the metal in 7. It was off by a mean 122 K (23% of the absolute temperature; +89 K with its sign) in 11 lowest reported temperatures of growth, most of all on the nitrides, against 79 K for guessing their median. In 11 temperatures of decomposition, many only bounds and none on Cu or Ni, it was off by 264 K (51%; +264 K), or 135 K (26%; +84 K) with graphite, against 66 K. Those figures count as 650 °C the 2 that didn't grow below that, and the 7 that didn't decompose (1 with graphite).", "Against the tabulated enthalpies of 26 whole reactions of 12 precursors (halides, carbonyls and RuO₄), for each molecule of precursor, the mean absolute error was 1.57 eV (47% of the mean size) in rev-vdW-DF2, 1.59 (47%) in r²SCAN+rVV10, 1.94 (57%) in optB88-vdW and 1.76 (52%) in RPBE. Every one was too far uphill in every method, so the methods' spread doesn't show this error. VASP repeated three of them in all but RPBE, and was a further 0.05 to 0.36 eV uphill (2% to 13% of the error). In rev-vdW-DF2, 93 differences between them of over 0.3 eV (5.1 on average) were 15% off, and 95% had the right sign. So rev-vdW-DF2 missed our pass mark (0.5 eV and 15%). For 3 that burn two precursors' ligands, the mean absolute error was 5.53 eV (8.9% of the mean size) in rev-vdW-DF2, 4.46 (7.1%) in r²SCAN+rVV10, 5.67 (9.1%) in optB88-vdW and 4.88 (7.8%) in RPBE. So rev-vdW-DF2 missed our pass mark (the same).", "Against 15 barriers of small molecules on Ru, Rh, Ir and NiAl, derived from measurements (three are those of functionals that match molecular beams, one of them RPBE), the mean absolute error was 0.41 eV (46% of the mean size) in rev-vdW-DF2, 0.50 (55%) in r²SCAN+rVV10, 0.35 (39%) in optB88-vdW and 0.16 (18%) in RPBE. On average rev-vdW-DF2 put the 7 from the gas 0.56 eV (77%) too low, the 5 splittings on the surface 0.29 eV (31%) too low and the 3 recombinations 0.28 eV (22%) too high. In rev-vdW-DF2, 29 differences between them of over 0.2 eV (0.87 on average) were 58% off, and 86% had the right sign. So rev-vdW-DF2 missed our pass mark (0.2 eV and 25%, with differences under 50% off and 85% right in sign). RPBE met it. Trends between faces are barely tested. No measured case had a halogen, a precursor or a large ligand, or was on Mo or a silicide.", "Against 9 binding energies of H, O and small molecules on Ru, Rh and Ir, derived from measurements, the mean absolute error was 0.33 eV (29% of the mean size) in rev-vdW-DF2, 0.49 (43%) in r²SCAN+rVV10, 0.33 (29%) in optB88-vdW and 0.29 (25%) in RPBE. In rev-vdW-DF2, all of them were too strong. RPBE's error is mostly that of NH₃ and two alkanes, which it binds too weakly or not at all. In rev-vdW-DF2, 7 differences between them of over 0.2 eV (0.61 on average) were 25% off, and 100% had the right sign. So rev-vdW-DF2 missed our pass mark (0.2 eV and 25%, with differences under 50% off and 85% right in sign). Trends between faces are barely tested. No measured case had a halogen, a precursor or a large ligand, or was on Mo or a compound."], "this_network": {"fragments": 27, "steps": {"with a saddle": 26, "with no saddle on their lowest proposed path": 4, "with an estimated top": 1, "dropped, since a fragment of theirs falls apart by itself": 3}, "layers": 6}, "how_steps_are_given": "Each functional's list is the reaction energy and the barrier (electronic, in eV), and log10 of the rate constant per second at 200, 300 and 400 °C. All are for the bare face, and count from reactants that lie apart, so crowding changes them. A rate is the constant times each reactant's coverage, and a landing's is for one site at its dose's pressure. The bonds and the prefactor are rev-vdW-DF2's, and the prefactor goes with the electronic barrier at 300 °C. The lists of fastest steps rank only scissions, chosen transfers and desorption, and not additions or most other reverse steps, which may be faster.", "cycle": {"simulation": "rev-vdW-DF2's at 375 °C", "outcome": "unlimited growth, with solid SiO2 favoured", "its last cycle's balance for each Ru atom, to two figures, without traces but with side reactions, which an endless supply of gas can make huge": "RuO4(g) → Ru(s) + 2 O2(g)", "route": "One closed route along that cycle's net flows, for one unit of Ru. Others run beside it, so its net reaction needn't be the balance. By rev-vdW-DF2's free energies, about 1e-6 Pa of each by-product would stop it, and the model lets none build up. On balance this route takes up no Si2H6.", "net": {"reaction": "RuO4(g) → Ru(s) + 2 O2(g)", "electronic energy, and free energy at 200, 300 and 400 °C with each gas at 1 bar, in eV": {"rev-vdW-DF2": [3.29, 2.51, 2.35, 2.2], "r²SCAN+rVV10": [2.75, 1.97, 1.81, 1.65], "optB88-vdW": [3.45, 2.67, 2.51, 2.35], "RPBE": [3.46, 2.68, 2.52, 2.37]}, "agreement": "The functionals agree on the sign at 300 °C, where they differ by up to 0.71 eV, or 31% of its mean size.", "by_other_methods": {"about": "Enthalpy at 298 K, partly from measurement. The gases and the solid's free atoms are in each method, in Gaussians, with rev-vdW-DF2's vibrations. The atoms condense by their elements' measured enthalpies of sublimation (CRC Handbook, 2000), and a compound forms from its elements in rev-vdW-DF2. It has no spin–orbit coupling, whose lowering of a heavy atom would put deposition further downhill. No rate or simulation uses it. Against the tabulated enthalpies of 12 reductions of gaseous halides and oxides by H₂, the mean absolute error was 0.46 eV (20% of the mean size) in ωB97M-V, 0.55 (23%) in ωB97M(2) and 0.35 (15%) in CCSD(T). So ωB97M-V missed our pass mark (0.5 eV and 15%). On the 26 reactions by which the slabs' methods were checked, the mean absolute error was 0.72 eV (21% of the mean size) in ωB97M-V, 0.85 (25%) in ωB97M(2) and 0.32 (9.4%) in CCSD(T). On the 3 that burn ligands, the mean absolute error was 1.68 eV (2.7% of the mean size) in ωB97M-V, 1.68 (2.7%) in ωB97M(2) and 0.32 (2.1%) in CCSD(T) (on the 1 that gave a value). No scored case had Rh or Ir.", "enthalpy_at_25_°C_eV": {"CCSD(T)": 2.09, "ωB97M-V": 0.17, "ωB97M(2)": 2.53}}}, "doses": [{"dose": "RuO4", "sum": "RuO4(g) + 4 O* → RuO4* + 2 O2(g)", "steps": [{"step": "RuO4(g) → RuO4*", "rev-vdW-DF2": [-6.2, 0.0, 3.8, 3.8, 3.7], "r²SCAN+rVV10": [-7.02, 0.0, 3.8, 3.8, 3.7], "optB88-vdW": [-6.2, 0.0, 3.8, 3.8, 3.7], "RPBE": [-4.37, 0.0, 3.8, 3.8, 3.7]}, {"step": "2 O* → O2*, with no saddle by assumption", "times": "2", "note": "Many starts of O2* fell apart as they relaxed on the learned potential PET-MAD, so the simulation lets it split and rejoin with no saddle, beside any path that has one. DFT didn't test that.", "reaction_energy_eV": {"rev-vdW-DF2": 3.86, "r²SCAN+rVV10": 4.11, "optB88-vdW": 3.81, "RPBE": 3.61}}, {"step": "O2* → O2(g)", "times": "2", "rev-vdW-DF2": [2.42, 2.42, -9.1, -4.7, -1.7], "r²SCAN+rVV10": [2.37, 2.37, -8.6, -4.3, -1.3], "optB88-vdW": [2.47, 2.47, -9.6, -5.1, -2.0], "RPBE": [1.76, 1.76, -2.1, 1.1, 3.3], "log10_prefactor": 16.6}]}, {"dose": "Si2H6", "sum": "RuO4* → Ru(s) + 4 O*", "steps": [{"step": "RuO4* → RuO3* + O*, with no saddle by assumption", "note": "Many starts of RuO4* fell apart as they relaxed on the learned potential PET-MAD, so the simulation lets it split and rejoin with no saddle, beside any path that has one. DFT didn't test that.", "reaction_energy_eV": {"rev-vdW-DF2": -0.55, "r²SCAN+rVV10": -0.62, "optB88-vdW": -0.46, "RPBE": -0.39}}, {"step": "RuO3* → RuO2* + O*", "rev-vdW-DF2": [-1.32, 0.12, 12.0, 12.2, 12.3], "r²SCAN+rVV10": [-1.35, 0.21, 10.9, 11.4, 11.6], "optB88-vdW": [-1.31, 0.1, 12.2, 12.4, 12.5], "RPBE": [-1.36, 0.0, 13.0, 13.1, 13.1], "bonds_at_the_saddle": "Ru–O 2.28 Å", "log10_prefactor": 13.2}, {"step": "RuO2* → RuO* + O*", "rev-vdW-DF2": [-0.11, 0.71, 6.1, 7.4, 8.4], "r²SCAN+rVV10": [-0.12, 0.82, 4.9, 6.4, 7.5], "optB88-vdW": [-0.1, 0.69, 6.2, 7.5, 8.4], "RPBE": [-0.18, 0.41, 9.3, 10.0, 10.6], "bonds_at_the_saddle": "Ru–O 2.32 Å", "log10_prefactor": 13.6}, {"step": "RuO* → Ru(s) + O*, as at a kink, with no saddle by assumption", "reaction_energy_eV": {"rev-vdW-DF2": -1.1, "r²SCAN+rVV10": -1.09, "optB88-vdW": -1.05, "RPBE": -0.99}}]}]}, "competing_reactions": {"fastest_steps_of_each_reactant_and_ligand": {"RuO4*": [{"step": "RuO4* → RuO3* + O*, with no saddle by assumption", "values": "as above"}, {"step": "RuO4* → RuO3* + O*", "rev-vdW-DF2": [-0.55, 0.12, 11.3, 11.5, 11.7], "r²SCAN+rVV10": [-0.62, 0.16, 10.8, 11.1, 11.3], "optB88-vdW": [-0.46, 0.14, 11.1, 11.3, 11.5], "RPBE": [-0.39, 0.06, 11.9, 12.0, 12.1], "bonds_at_the_saddle": "Ru–O 2.86 Å", "log10_prefactor": 12.6}, {"step": "RuO4* → RuO4(g)", "rev-vdW-DF2": [6.2, 6.2, -48.8, -37.4, -29.4], "r²SCAN+rVV10": [7.02, 7.02, -57.5, -44.6, -35.5], "optB88-vdW": [6.2, 6.2, -48.7, -37.4, -29.4], "RPBE": [4.37, 4.37, -29.3, -21.3, -15.7], "log10_prefactor": 17.1}]}, "the_precursor_alone": {"about": "One dose and purge of the precursor on the clean face at 400 °C, in rev-vdW-DF2's simulation.", "gases_given_off_less_taken_up_per_nm2": {"RuO4(g)": -5.4, "O2(g)": 3.4, "RuO3(g)": 0.018}, "left_on_each_nm2": {"RuO4*": 3.1, "O*": 2.3}, "one_of_its_routes": "RuO4(g) → RuO4*", "steps": [{"step": "RuO4(g) → RuO4*", "values": "as above"}]}, "by_thermodynamics": {"about": "Each reactant's most favourable overall reaction by itself or with the film, whatever its rate, among the calculated solids and this network's gases, by rev-vdW-DF2's free energy at 300 °C.", "RuO4": {"reaction": "Ru(s) + RuO4(g) → 2 RuO2(s)", "electronic energy, and free energy at 200, 300 and 400 °C with each gas at 1 bar, in eV": {"rev-vdW-DF2": [-3.74, -2.61, -2.39, -2.17], "r²SCAN+rVV10": [-4.71, -3.58, -3.36, -3.14], "optB88-vdW": [-4.13, -3.0, -2.77, -2.55], "RPBE": [-1.54, -0.41, -0.18, 0.04]}, "agreement": "The functionals agree on the sign at 300 °C, where they differ by up to 3.18 eV, or 146% of its mean size."}, "Si2H6": {"reaction": "2 Ru(s) + Si2H6(g) → 2 RuSi(s) + 3 H2(g)", "electronic energy, and free energy at 200, 300 and 400 °C with each gas at 1 bar, in eV": {"rev-vdW-DF2": [-2.89, -3.89, -4.07, -4.26], "r²SCAN+rVV10": [-3.13, -4.13, -4.31, -4.5], "optB88-vdW": [-2.43, -3.43, -3.61, -3.8], "RPBE": [-2.54, -3.54, -3.72, -3.91]}, "agreement": "The functionals agree on the sign at 300 °C, where they differ by up to 0.70 eV, or 18% of its mean size."}}, "decomposition_in_the_gas": {"method": "Single points in Gaussian bases in our DFT code, on PBE0-D3(BJ) structures, for the single steps that a search with the learned potential OrbMol-v2 found likeliest. Saddles have transition-state theory's rates, and bonds that break without one a ceiling, from rejoining at every collision. The rates are for 10 Pa of the vapour in 100 Pa of N2, and are forward ones alone, so less is lost where the products rejoin. Surfaces, chains and routes of several steps aren't counted, and can be far faster. Against 5 measured rates of silanes' and aluminium alkyls' eliminations at high pressure, the rates were off by a mean factor of 18.1 in ωB97M-V, 19.8 in PBE0-D3(BJ) and 86.0 in r²SCAN-D4. As free-energy barriers, in ωB97M-V, 8 differences between them of over 0.2 eV (0.68 on average) were 29% off, and 100% had the right sign. So ωB97M-V missed our pass mark (tenfold, with differences under 50% off and 85% right in sign). No transition metal's rate was checked, nor the slowing at low pressure. These rates aren't in the simulation.", "RuO4": {"fastest_at_400_°C": "RuO4 → RuO3 + O", "doubts": ["Some of these results are doubtful; see the notes after them."], "log10 of a ceiling on the calculated channels' forward rate per second at 200, 300 and 400 °C": {"ωB97M-V": [-20.2, -14.3, -10.3], "PBE0-D3(BJ)": [-25.2, -18.4, -13.7], "r²SCAN-D4": [-33.4, -25.1, -19.3], "ωB97M(2)": [-27.5, -20.3, -15.3], "CCSD(T)": [-25.0, -18.2, -13.6]}, "notes_on_the_results": {"doubts": ["The total lacks RuO4 → RuO2 + O2, which has no rate but may be faster."]}}, "Si2H6": {"fastest_at_400_°C": "Si2H6 → SiH4 + SiH2", "doubts": ["Some of these results are doubtful; see the notes after them."], "log10 of the calculated channels' forward rate per second at 200, 300 and 400 °C": {"ωB97M-V": [-7.6, -3.8, -1.2], "PBE0-D3(BJ)": [-9.8, -5.4, -2.5], "r²SCAN-D4": [-9.9, -5.5, -2.6], "ωB97M(2)": [-8.0, -4.1, -1.5], "CCSD(T)": [-8.0, -4.1, -1.5]}, "notes_on_the_results": {"doubts": ["This molecule is one of the check's. At 327 °C and high pressure, ωB97M-V's rate for single molecules is 25 times too fast."]}}}}, "simulated_growth": {"about": "Simulated every 25 °C. Growth is the metal's atoms a nm² in the last cycle, and counts from 0.15. It's unlimited, as in chemical vapour deposition, if it's over 30 or if a dose of the precursor by itself still deposits over a quarter as much after 200 to 1,900 s of it, on the shared steps, which lack any traps or routes that this cycle's add. That deposit may then still be changing, by tenfold or more. What one reactant deposits otherwise is named at about that share, and etching is a net loss of the metal. Such rates assume an endless supply of gas. Self-limited growth needn't be saturated, since the cycle may clear the residues that stop a reactant by itself. A window is where growth is self-limited, the metal's share of the deposit is within 9 at.% of the film's, the precursor doesn't go on depositing with its residues, and no foreign solid is named. One is named only if it's favoured at the end of every dose (in unlimited growth, of the precursor's), among the elements and the incomplete set of compounds, nearly all binary, that were calculated. The face also has to hold over one atom a nm² of each of its foreign elements, even if only in whole ligands, so a solid may be favoured within a window too. Of several, the one that gains most for each of its atoms is named, though another may be more stable. All four functionals put every checked deposition from a halide, a carbonyl or RuO4 too far uphill, by about half of its enthalpy's mean size, so a lack of growth, or etching, may be false even where they agree.", "doubt": "RuO3 or SiO leaves as fast as its vapour pressure in the model allows at 425 to 650 °C in rev-vdW-DF2; 625 to 650 °C in r²SCAN+rVV10; 450 to 650 °C in optB88-vdW; 425 to 475 °C in RPBE. That rate is an upper bound, and the pressure can be several powers of ten off, so any etching, onset or end of growth there is unsure. Up to 400 °C the film is etched as RuO3 in only some functionals (300 to 400 °C in RPBE), so that may be their error. At 300 °C that gas's vapour pressure is about 1e-9 Pa in rev-vdW-DF2, 1e-15 Pa in r²SCAN+rVV10, 1e-10 Pa in optB88-vdW and 1e3 Pa in RPBE. In rev-vdW-DF2 at 50 to 450 °C the cycles leave over 1.5 units of adsorbed oxide on each nm². It's crowded by its footprint, a rough rule on which the growth can depend strongly.", "rev-vdW-DF2": {"outcomes": {"50 to 350 °C": "no growth of Ru, with solid SiO2 favoured", "375 °C": "unlimited growth, with solid SiO2 favoured", "400 to 650 °C": "unlimited growth, with solid SiO2 favoured; the precursor by itself deposits more if its residues can form RuO2"}, "°C": [100, 150, 200, 250, 300, 350, 400], "Ru from the precursor alone": [0, 0, 0, 0, 0, 0.014, 0.24], "the same if its residues can form solids": [0, 0, 0, 0, 0, 0.007, 3.0], "at_350_°C_where_the_cycles_give_no_growth": {"left_on_each_nm2": {"Si*": 20, "RuO4*": 3.6, "O*": 1.1}, "most_limiting_step": "O2* → O2(g), in the dose and purge of RuO4. Its barrier on the bare face is 2.42 eV. Made ten times faster both ways, it raises the growth a few cycles later from 0.033 to 0.091, the most of 4 tried that pile up no residue. Over the last 20 of 200 more cycles the mean growth is 0.091 with that haste, and 0.033 without."}}, "r²SCAN+rVV10": {"outcomes": {"50 to 400 °C": "no growth of Ru, with solid SiO2 favoured", "425 to 650 °C": "unlimited growth, with solid SiO2 favoured; the precursor by itself deposits more if its residues can form RuO2"}, "°C": [100, 150, 200, 250, 300, 350, 400], "Ru from the precursor alone": [0, 0, 0, 0, 0, 0, 0.034], "the same if its residues can form solids": [0, 0, 0, 0, 0, 0, 0.056], "at_400_°C_where_the_cycles_give_no_growth": {"left_on_each_nm2": {"Si*": 20, "RuO4*": 3.9, "O*": 0.35}, "most_limiting_step": "RuO2* → RuO* + O*, in the dose and purge of Si2H6. Its barrier on the bare face is 0.82 eV. Made ten times faster both ways, it raises the growth a few cycles later from 0.085 to 0.16, the most of 5 tried that pile up no residue. Over the last 20 of 200 more cycles the mean growth is 0.16 with that haste, and 0.085 without."}}, "optB88-vdW": {"outcomes": {"50 to 375 °C": "no growth of Ru, with solid SiO2 favoured", "400 to 650 °C": "unlimited growth, with solid SiO2 favoured; the precursor by itself deposits more if its residues can form RuO2"}, "°C": [100, 150, 200, 250, 300, 350, 400], "Ru from the precursor alone": [0, 0, 0, 0, 0, 0.0076, 0.13], "the same if its residues can form solids": [0, 0, 0, 0, 0, 0.012, 0.34], "at_375_°C_where_the_cycles_give_no_growth": {"left_on_each_nm2": {"Si*": 20, "RuO4*": 3.4, "O*": 1.5}, "most_limiting_step": "O2* → O2(g), in the dose and purge of RuO4. Its barrier on the bare face is 2.47 eV. Made ten times faster both ways, it raises the growth a few cycles later from 0.086 to 0.2, the most of 4 tried that pile up no residue. Over the last 20 of 200 more cycles the mean growth is 0.2 with that haste, and 0.086 without."}}, "RPBE": {"outcomes": {"50 to 275 °C": "no growth of Ru, with solid SiO2 favoured", "300 to 475 °C": "etching, with solid SiO2 favoured", "500 to 600 °C": "the equations couldn't be integrated", "625 to 650 °C": "etching"}, "°C": [100, 150, 200, 250, 300, 350, 400], "Ru from the precursor alone": [0, 0, -0.015, -0.038, -0.25, -4.7, -47], "at_275_°C_where_the_cycles_give_no_growth": {"left_on_each_nm2": {"Si*": 20, "O*": 8.1, "RuO4*": 0.2}}}, "rev-vdW-DF2, if every adsorbate crowds every other": {"50 to 150 °C": "no growth of Ru, with solid RuO2 favoured", "175 to 375 °C": "no growth of Ru, with solid SiO2 favoured", "400 to 525 °C": "no growth of Ru, with solid SiO2 favoured; the precursor by itself deposits more if its residues can form RuO2", "550 to 600 °C": "no growth of Ru, with solid RuSi favoured; the precursor by itself deposits more if its residues can form RuO2", "625 to 650 °C": "no growth of Ru, with solid Ru2Si3 favoured; the precursor by itself deposits more if its residues can form RuO2"}}, "one_simulated_cycle": {"about": "Cycle 100 of rev-vdW-DF2's simulation at 375 °C, on each nm². Only the largest amounts are given.", "doses": [{"dose": "RuO4", "gases_given_off_less_taken_up": {"O2(g)": 0.34, "RuO4(g)": -0.27}, "left_after_its_purge": {"Si*": 20, "RuO4*": 3.4, "O*": 1.5}}, {"dose": "Si2H6", "gases_given_off_less_taken_up": {"RuO4(g)": 0.096}, "left_after_its_purge": {"Si*": 20, "RuO4*": 3.2, "O*": 2.1}}]}, "simulated_window_up_to_400_°C": {"rev-vdW-DF2": "none", "r²SCAN+rVV10": "none", "optB88-vdW": "none", "RPBE": "none", "agreement": "No functional has one.", "rev-vdW-DF2, if every adsorbate crowds every other": "none"}}